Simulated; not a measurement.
{"material": "amorphous As₁₈Se₄₄Te₃₈", "family": "selector and phase-change alloys", "design": {"base": "Se", "second": "As", "second_percent": 18, "third": "Te", "third_percent": 38, "fourth": null, "fourth_percent": 0}, "nominal_atomic_percent": {"As": 18.0, "Se": 44.0, "Te": 38.0}, "method": "One cell of this glass. A learned potential (a NEP) made a melt of about 100 atoms at 1400 K. The DFT code then cooled it on r²SCAN+rVV10's own forces, from 1200 to 300 K at 14 K/ps under 0.3 GPa, at Γ, with large-core PAW datasets, a cutoff of 300 eV, a smearing of 0.15 eV, steps of 10 fs and a loose convergence of the electrons. It then relaxed the atoms and the volume at 0 K, with its usual datasets. One cell's values scatter about the glass's. The load was chosen to bring six trial glasses near their measured densities when a learned potential cooled them. So fast a quench leaves more disorder than a real glass has, and the composition may really crystallise or unmix. The DFT code calculated the cells in r²SCAN+rVV10 at Γ, without spin. A cell counts as relaxed if no force is over 0.15 eV/Å. A learned potential proposes how the ions follow a strain or a field, and directions in which it slides are pinned. That can leave one cell's modulus a fifth too high. The moduli are Voigt's averages, an upper bound. Neighbours are counted within 0.4 Å of the sum of their covalent radii but not across four-membered rings, and their means are over the atoms. The mean bond length averages each kind of bond's median. The formation energy is from the elements' crystals, in the same build and at the same cutoff but on their own k-meshes, with no correction. The electrons' responses are plain r²SCAN's. ε∞ and the Born charges are by perturbation theory, on a shifted 2×2×2 mesh. The spectrum is the DFT code's, of independent electrons on a 2×2×2 mesh, with the empty bands raised by HSE06's shift. Tauc's line is fitted where α is 100,000 to 400,000 per cm. The index is at 1550 nm, from that spectrum alone. The index leaves out the defects' absorption, below the Tauc gap or under 0.25 eV in r²SCAN. From that cut up to the foot of the range of Tauc's fit, or to 0.2 eV above the cut if that is higher, ε₂ is capped by a curve of Tauc's form, (1 − cut/E)², which is scaled to meet the spectrum there, so that ε₂ falls to zero with no step. That shape is a choice. The cut, and the share of ε₂ that the cap keeps, are the whole glass's. A nearly gapless cell's index can be a fifth from the others'.", "check_against_measurements": "None of these values has been checked against measurements.", "atoms_in_the_cell": {"As": 18, "Se": 44, "Te": 38}, "density_g_per_cm3": 4.809, "youngs_modulus_gpa": null, "mean_coordination": 2.28, "mean_bond_length_angstrom": 2.547, "formation_energy_ev_per_atom": 0.057, "static_dielectric_constant": 13.722, "refractive_index": 3.193, "tauc_gap_ev": 1.195, "bulk_modulus_gpa": null, "shear_modulus_gpa": null, "electronic_dielectric_constant": 9.937, "hse06_gap_between_levels_at_gamma_ev": 1.391, "failures": [], "structure_relaxed_by_dft": {"cubic_cell_side_angstrom": 14.948, "positions_angstrom": {"As": [[9.351, 11.391, 5.58], [8.532, 13.638, 1.408], [2.364, 6.776, 14.363], [2.819, 3.649, 14.01], [4.571, 4.25, 4.701], [4.073, 11.935, 4.967], [13.915, 7.146, 6.74], [5.252, 4.227, 9.44], [12.238, 9.621, 12.972], [14.189, 2.029, 14.776], [2.936, 1.924, 6.682], [5.139, 7.326, 11.648], [5.677, 12.186, 2.068], [11.101, 7.044, 4.518], [1.325, 4.605, 2.195], [6.537, 6.459, 2.754], [2.64, 7.441, 10.996], [5.026, 0.573, 9.074]], "Se": [[5.223, 13.763, 3.879], [11.677, 13.325, 2.734], [2.558, 1.251, 4.356], [13.006, 1.247, 12.784], [5.046, 14.045, 10.969], [7.471, 3.169, 9.704], [0.422, 3.913, 13.891], [9.655, 13.754, 12.642], [1.497, 8.415, 12.87], [8.547, 6.389, 1.433], [1.273, 14.729, 10.887], [0.295, 5.146, 6.565], [2.345, 9.384, 9.62], [7.231, 7.96, 4.492], [3.668, 2.384, 9.916], [11.446, 11.587, 6.688], [10.782, 13.689, 0.551], [7.529, 9.794, 3.015], [12.647, 2.23, 6.684], [4.458, 13.184, 0.228], [14.252, 9.244, 3.438], [7.657, 14.56, 6.966], [5.236, 2.69, 6.387], [11.93, 5.744, 6.418], [6.899, 4.52, 4.129], [12.338, 0.229, 7.833], [0.194, 10.927, 6.577], [11.969, 2.165, 2.76], [1.483, 7.979, 1.302], [3.282, 3.48, 1.455], [13.223, 0.181, 2.932], [6.016, 10.899, 6.013], [12.823, 10.466, 0.125], [4.101, 10.555, 2.968], [4.84, 4.903, 11.701], [13.977, 7.635, 9.152], [4.23, 6.338, 5.959], [2.413, 6.687, 3.048], [7.435, 3.503, 13.766], [1.07, 11.595, 1.415], [11.574, 9.26, 7.001], [3.504, 14.613, 7.379], [14.344, 12.579, 5.036], [12.096, 4.338, 9.866]], "Te": [[4.413, 10.59, 14.548], [7.945, 1.172, 2.161], [14.243, 5.471, 10.424], [9.315, 2.58, 0.298], [10.003, 10.38, 3.204], [14.402, 12.521, 14.548], [7.457, 13.568, 13.918], [8.015, 9.08, 8.88], [10.723, 8.735, 9.356], [14.369, 11.063, 10.317], [5.261, 11.846, 8.472], [3.038, 1.146, 13.327], [10.095, 5.065, 2.991], [1.219, 13.211, 3.389], [2.537, 5.558, 7.684], [8.929, 7.092, 11.821], [5.701, 10.657, 12.113], [7.364, 1.777, 11.836], [10.735, 2.43, 5.002], [0.563, 2.735, 3.932], [12.116, 5.306, 13.92], [0.811, 13.047, 8.969], [9.401, 13.976, 5.136], [14.498, 1.661, 10.808], [13.195, 6.994, 2.942], [10.432, 4.599, 11.991], [7.789, 6.316, 9.21], [10.505, 8.046, 14.254], [8.716, 13.989, 9.206], [12.655, 12.857, 11.475], [8.457, 10.087, 14.075], [10.238, 11.205, 11.983], [1.304, 9.156, 5.089], [4.206, 9.435, 7.583], [4.966, 7.413, 14.25], [10.604, 0.979, 9.581], [3.488, 11.808, 10.812], [1.241, 0.322, 0.266]]}}, "notes_on_the_results": {"why_null": "Values of youngs_modulus_gpa, bulk_modulus_gpa and shear_modulus_gpa that aren't known to be sound are left out."}, "run_times": ["melt and quench on a learned NEP in LAMMPS, and an anneal on PET-MAD-S 1.6, of which only 4 hot melts are used here, 6 runs (100 atoms): 898 to 1,132 s each on 4 vCPUs (AMD EPYC).", "r²SCAN+rVV10 dynamics in the DFT code, for one of a quench's four stages, 16 runs (100 atoms): 174 to 291 s each on one H100.", "r²SCAN+rVV10 relaxation, 4 runs (100 atoms): 203 to 533 s each on 8 vCPUs (Intel Xeon).", "r²SCAN optical spectrum and HSE06 levels in the DFT code, 4 runs (100 atoms): 117 to 503 s each on 16 vCPUs (AMD EPYC, Intel Xeon).", "r²SCAN+rVV10 elastic constants in the DFT code, with the ions' moves proposed by the learned potential PET-MAD-S 1.6, 4 runs (100 atoms): 313 to 774 s each on 16 vCPUs (AMD EPYC, Intel Xeon).", "r²SCAN response to a field in the DFT code, 4 runs (100 atoms): 20 to 34 s each on one H100.", "r²SCAN+rVV10 force constants in the DFT code, along moves proposed by the learned potential PET-MAD-S 1.6, 4 runs (100 atoms): 129 to 480 s each on 16 vCPUs (AMD EPYC, Intel Xeon)."]}